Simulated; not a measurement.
{"series": "Thermal ALD on TiN(100) with NH3", "what_changes": "the metal's precursor", "about": "These values are gathered from the members' own records, and the series may have further members that aren't given here. A pair of members is compared in the methods that have both. The methods disagree on it if two put it in opposite orders, each by more than any stated margin, and it's otherwise too close to tell if one is within that margin. Signs are counted likewise. A percentage is null where the mean size is within the margin. Agreement between methods doesn't show that they're right.", "quantities": [{"quantity": "the lowest temperature at which the film grows, limited or not, in K"}, {"quantity": "the lowest temperature at which the precursor by itself goes on depositing its metal, or a carbide, nitride, oxide or phosphide of it, in K", "methods_and_checks": ["Our own mean-field simulations of thermal ALD on one face of the film, every 25 °C from 50 to 650 °C, with rate constants from plane-wave DFT: rev-vdW-DF2's structures and vibrations, and each functional's single points. Doses are 10 Pa of the precursor for 2 s and 100 Pa of each co-reactant for 10 s. optB88-vdW is close kin to rev-vdW-DF2, and RPBE has no dispersion, which can give a molecule a false barrier to landing. The model has only the film's own surface and buries free carbon only where a quantity says so, so it can miss the decomposition that ends a real window. It assumes that by-products never return, so that an uphill cycle can run, that a dose of Si or B limits itself, and that just one layer of a compound film can react in a cycle, and mixes freely. It also assumes that H and a co-reactant's own species don't crowd the precursor's, though in DFT's layers they do. Many windows rest on that, so a note gives rev-vdW-DF2's value with shared crowding where it differs. Each cycle has its own list of steps, whose choice can change a carbon-bearing precursor's growth hundreds of times, and decide whether there is any. A full layer can jam, since a step's products need their whole size in it, which can give a false lack of growth. Growth can be very sensitive to those sizes: making one residue 7% smaller cut one cycle's a hundredfold, and giving fragments that differ only in H their own sizes, in place of one, moved some onsets by over 200 K, in several functionals alike. Growth counts as the film's where it's near its composition, the precursor doesn't go on depositing with its residues, and no one foreign solid stays favoured, with over one atom a nm² of its foreign elements on the face, through all the doses (in unlimited growth, the precursor's) of the last cycle, or of most of the last ones where they swing. One usually is after some dose, so a real film may be impure. Growth doesn't count as self-limited where a longer dose of the precursor, or of a co-reactant with Al or Zn, was found to raise the deposit steeply, to several layers. All four functionals put every checked deposition from a halide, a carbonyl or RuO4 too far uphill, by about half of its enthalpy's mean size, so a lack of growth, or etching, may be false even where they agree. This model missed our pass mark against published processes (70% of each outcome right, and temperatures within 50 K, better than guessing their median and 75% in order). So did an earlier version, whose cases guided its changes. It ran at its own doses, on flat faces, and is fitted to no case, but wasn't built blind to any. Growth counted, self-limited or not, at any temperature that the paper tried, unless one foreign solid stayed favoured. The figures are rev-vdW-DF2's. Its new cases are too few for a pass. Of 6 processes that grew the metal, it grew it in 3, but all of those are just old cases with one more dose. In 6 that grew an oxide or a nitride, it grew no metal, but nothing else either. For 7 precursors, its temperatures of decomposition were a mean 219 K from the published ones (42% of the absolute temperature; +162 K with its sign), or 120 K (23%; +40 K) if their carbon can become graphite, against 85 K for guessing their median. Many of the published ones are only upper bounds, and one is disputed. On the old cases, which are no test of the changes, it grew the metal in 19 of the 24 that did (RPBE in 4, and rev-vdW-DF2 in 2 if every adsorbate crowds every other), and wrongly in 3 of the 11 that didn't. It was off by 78 K (16%; +58 K) in 18 lowest reported temperatures of growth, against 47 K for guessing, and by 267 K (50%; +255 K) in 8 of decomposition, or 126 K (24%; +37 K) with graphite, against 86 K. Temperatures outside 50 to 650 °C count as those ends, and without graphite 9 of the 15 precursors didn't decompose below 650 °C. Most of the processes that grew the metal burn the ligands of Ru, Rh or Ir, and none confirms the model's growth from a chloride, or of a silicide or an aluminide. The model also missed our pass mark on published processes for Co, Cu, Ni, Pt, W and four nitrides, with no silicide or aluminide among them. They were listed beforehand, but the model was then changed after runs on closely related cycles, and a few weren't calculated. In rev-vdW-DF2 it grew the metal in 13 of 15 that did (7 if every adsorbate crowds every other, and 4 in RPBE), though two of those were only a Cu precursor's own decomposition. The count stayed at 13 until more of nitrogen's steps were added, which made it 14, but that came after these results had been seen, so the gain is no test. It grew the metal in just 2 of 12 more that had been set aside as poorer tests. It grew a conducting nitride in 2 of 10 that did, and only from 450 °C. Of 28 that gave an oxide, another nitride or nothing, it wrongly grew the conductor in 11 (4 with that crowding), and nothing in 14. With O₂ or O₃ as the only co-reactant, all 12 processes of Co, Cu, Ni and W really gave oxides, but it gave the metal in 7. It was off by a mean 122 K (23% of the absolute temperature; +89 K with its sign) in 11 lowest reported temperatures of growth, most of all on the nitrides, against 79 K for guessing their median. In 11 temperatures of decomposition, many only bounds and none on Cu or Ni, it was off by 264 K (51%; +264 K), or 135 K (26%; +84 K) with graphite, against 66 K. Those figures count as 650 °C the 2 that didn't grow below that, and the 7 that didn't decompose (1 with graphite)."], "members": [{"member": "Ti(C6H6)2", "note": "No temperature can be given in RPBE. On a nitride the model has only some of the states through which a real cycle may run, and the metal has to lose its halogens and organic ligands before it joins the film. That can decide the outcome, so a lack of growth may be false. Any metal from the precursor by itself grows at this compound face's rates, though it would soon cover the face, so such growth may be false. The precursor's carbon has no sink in the model's main runs, so any that stays shuts the face, and limits the growth by assumption. A lack of deposition by the precursor alone, or a window's upper end, is therefore no sign that it's stable. In the other limit, if its carbon can also become graphite with no barrier, which may be too easy, the precursor alone first goes on depositing at 475 °C in rev-vdW-DF2. Only bare C atoms and chains become graphite, so any other fragments can jam the face, and delay that by over 100 K.", "rev-vdW-DF2": 748.0, "r²SCAN+rVV10": 773.0, "optB88-vdW": 748.0}, {"member": "Ti(CH3)2Cp2", "note": "No temperature can be given in rev-vdW-DF2, r²SCAN+rVV10, optB88-vdW and RPBE. On a nitride the model has only some of the states through which a real cycle may run, and the metal has to lose its halogens and organic ligands before it joins the film. That can decide the outcome, so a lack of growth may be false. The precursor's carbon has no sink in the model's main runs, so any that stays shuts the face, and limits the growth by assumption. A lack of deposition by the precursor alone, or a window's upper end, is therefore no sign that it's stable. In the other limit, if its carbon can also become graphite with no barrier, which may be too easy, the precursor alone still stops up to 650 °C in rev-vdW-DF2. Other residues, or fragments that don't reach bare C, can still shut the face, so that is no sign of stability either."}, {"member": "Ti(CH3)Cl3", "note": "With shared crowding, 673 K. On a nitride the model has only some of the states through which a real cycle may run, and the metal has to lose its halogens and organic ligands before it joins the film. That can decide the outcome, so a lack of growth may be false. Any metal from the precursor by itself grows at this compound face's rates, though it would soon cover the face, so such growth may be false. The precursor's carbon has no sink in the model's main runs, so any that stays shuts the face, and limits the growth by assumption. A lack of deposition by the precursor alone, or a window's upper end, is therefore no sign that it's stable. In the other limit, if its carbon can also become graphite with no barrier, which may be too easy, the precursor alone first goes on depositing at 425 °C in rev-vdW-DF2. Only bare C atoms and chains become graphite, so any other fragments can jam the face, and delay that by over 100 K.", "r²SCAN+rVV10": 798.0, "optB88-vdW": 723.0, "RPBE": 873.0}, {"member": "Ti(CH3CH(CH3)O)4", "note": "No temperature can be given in RPBE. With shared crowding, 748 K. On a nitride the model has only some of the states through which a real cycle may run, and the metal has to lose its halogens and organic ligands before it joins the film. That can decide the outcome, so a lack of growth may be false. Any metal from the precursor by itself grows at this compound face's rates, though it would soon cover the face, so such growth may be false. The precursor's carbon has no sink in the model's main runs, so any that stays shuts the face, and limits the growth by assumption. A lack of deposition by the precursor alone, or a window's upper end, is therefore no sign that it's stable. In the other limit, if its carbon can also become graphite with no barrier, which may be too easy, the precursor alone first goes on depositing at 450 °C in rev-vdW-DF2. Only bare C atoms and chains become graphite, so any other fragments can jam the face, and delay that by over 100 K.", "rev-vdW-DF2": 723.0, "r²SCAN+rVV10": 748.0, "optB88-vdW": 723.0}, {"member": "Ti(N(CH3)2)2Cl2", "note": "No temperature can be given in RPBE. On a nitride the model has only some of the states through which a real cycle may run, and the metal has to lose its halogens and organic ligands before it joins the film. That can decide the outcome, so a lack of growth may be false. What the precursor deposits by itself may be the film, or a solid that would soon cover the face, though it grows at this face's rates. The precursor's carbon has no sink in the model's main runs, so any that stays shuts the face, and limits the growth by assumption. A lack of deposition by the precursor alone, or a window's upper end, is therefore no sign that it's stable. In the other limit, if its carbon can also become graphite with no barrier, which may be too easy, the precursor alone first goes on depositing at 450 °C in rev-vdW-DF2. Only bare C atoms and chains become graphite, so any other fragments can jam the face, and delay that by over 100 K.", "rev-vdW-DF2": 723.0, "r²SCAN+rVV10": 723.0}, {"member": "Ti(N(CH3)2)3Cp", "note": "No temperature can be given in RPBE. With shared crowding, none. On a nitride the model has only some of the states through which a real cycle may run, and the metal has to lose its halogens and organic ligands before it joins the film. That can decide the outcome, so a lack of growth may be false. What the precursor deposits by itself may be the film, or a solid that would soon cover the face, though it grows at this face's rates. The precursor's carbon has no sink in the model's main runs, so any that stays shuts the face, and limits the growth by assumption. A lack of deposition by the precursor alone, or a window's upper end, is therefore no sign that it's stable. In the other limit, if its carbon can also become graphite with no barrier, which may be too easy, the precursor alone first goes on depositing at 425 °C in rev-vdW-DF2. Only bare C atoms and chains become graphite, so any other fragments can jam the face, and delay that by over 100 K.", "r²SCAN+rVV10": 773.0, "optB88-vdW": 648.0}, {"member": "TiBr4", "note": "None up to 923 K in rev-vdW-DF2, r²SCAN+rVV10, optB88-vdW and RPBE. On a nitride the model has only some of the states through which a real cycle may run, and the metal has to lose its halogens and organic ligands before it joins the film. That can decide the outcome, so a lack of growth may be false."}, {"member": "TiCl4", "note": "None up to 923 K in rev-vdW-DF2, r²SCAN+rVV10, optB88-vdW and RPBE. On a nitride the model has only some of the states through which a real cycle may run, and the metal has to lose its halogens and organic ligands before it joins the film. That can decide the outcome, so a lack of growth may be false."}, {"member": "TiCpCl3", "note": "No temperature can be given in rev-vdW-DF2, r²SCAN+rVV10, optB88-vdW and RPBE. On a nitride the model has only some of the states through which a real cycle may run, and the metal has to lose its halogens and organic ligands before it joins the film. That can decide the outcome, so a lack of growth may be false. The precursor's carbon has no sink in the model's main runs, so any that stays shuts the face, and limits the growth by assumption. A lack of deposition by the precursor alone, or a window's upper end, is therefore no sign that it's stable. In the other limit, if its carbon can also become graphite with no barrier, which may be too easy, the precursor alone still stops up to 650 °C in rev-vdW-DF2. Other residues, or fragments that don't reach bare C, can still shut the face, so that is no sign of stability either."}, {"member": "TiF4", "note": "None up to 923 K in rev-vdW-DF2, r²SCAN+rVV10, optB88-vdW and RPBE. On a nitride the model has only some of the states through which a real cycle may run, and the metal has to lose its halogens and organic ligands before it joins the film. That can decide the outcome, so a lack of growth may be false."}, {"member": "TiI4", "note": "None up to 923 K in rev-vdW-DF2, r²SCAN+rVV10, optB88-vdW and RPBE. On a nitride the model has only some of the states through which a real cycle may run, and the metal has to lose its halogens and organic ligands before it joins the film. That can decide the outcome, so a lack of growth may be false."}]}, {"quantity": "the lowest temperature at which one dose of the precursor by itself leaves a C atom a nm² in broken ligands, in K", "methods_and_checks": ["Our own mean-field simulations of thermal ALD on one face of the film, every 25 °C from 50 to 650 °C, with rate constants from plane-wave DFT: rev-vdW-DF2's structures and vibrations, and each functional's single points. Doses are 10 Pa of the precursor for 2 s and 100 Pa of each co-reactant for 10 s. optB88-vdW is close kin to rev-vdW-DF2, and RPBE has no dispersion, which can give a molecule a false barrier to landing. The model has only the film's own surface and buries free carbon only where a quantity says so, so it can miss the decomposition that ends a real window. It assumes that by-products never return, so that an uphill cycle can run, that a dose of Si or B limits itself, and that just one layer of a compound film can react in a cycle, and mixes freely. It also assumes that H and a co-reactant's own species don't crowd the precursor's, though in DFT's layers they do. Many windows rest on that, so a note gives rev-vdW-DF2's value with shared crowding where it differs. Each cycle has its own list of steps, whose choice can change a carbon-bearing precursor's growth hundreds of times, and decide whether there is any. A full layer can jam, since a step's products need their whole size in it, which can give a false lack of growth. Growth can be very sensitive to those sizes: making one residue 7% smaller cut one cycle's a hundredfold, and giving fragments that differ only in H their own sizes, in place of one, moved some onsets by over 200 K, in several functionals alike. Growth counts as the film's where it's near its composition, the precursor doesn't go on depositing with its residues, and no one foreign solid stays favoured, with over one atom a nm² of its foreign elements on the face, through all the doses (in unlimited growth, the precursor's) of the last cycle, or of most of the last ones where they swing. One usually is after some dose, so a real film may be impure. Growth doesn't count as self-limited where a longer dose of the precursor, or of a co-reactant with Al or Zn, was found to raise the deposit steeply, to several layers. All four functionals put every checked deposition from a halide, a carbonyl or RuO4 too far uphill, by about half of its enthalpy's mean size, so a lack of growth, or etching, may be false even where they agree. This model missed our pass mark against published processes (70% of each outcome right, and temperatures within 50 K, better than guessing their median and 75% in order). So did an earlier version, whose cases guided its changes. It ran at its own doses, on flat faces, and is fitted to no case, but wasn't built blind to any. Growth counted, self-limited or not, at any temperature that the paper tried, unless one foreign solid stayed favoured. The figures are rev-vdW-DF2's. Its new cases are too few for a pass. Of 6 processes that grew the metal, it grew it in 3, but all of those are just old cases with one more dose. In 6 that grew an oxide or a nitride, it grew no metal, but nothing else either. For 7 precursors, its temperatures of decomposition were a mean 219 K from the published ones (42% of the absolute temperature; +162 K with its sign), or 120 K (23%; +40 K) if their carbon can become graphite, against 85 K for guessing their median. Many of the published ones are only upper bounds, and one is disputed. On the old cases, which are no test of the changes, it grew the metal in 19 of the 24 that did (RPBE in 4, and rev-vdW-DF2 in 2 if every adsorbate crowds every other), and wrongly in 3 of the 11 that didn't. It was off by 78 K (16%; +58 K) in 18 lowest reported temperatures of growth, against 47 K for guessing, and by 267 K (50%; +255 K) in 8 of decomposition, or 126 K (24%; +37 K) with graphite, against 86 K. Temperatures outside 50 to 650 °C count as those ends, and without graphite 9 of the 15 precursors didn't decompose below 650 °C. Most of the processes that grew the metal burn the ligands of Ru, Rh or Ir, and none confirms the model's growth from a chloride, or of a silicide or an aluminide. The model also missed our pass mark on published processes for Co, Cu, Ni, Pt, W and four nitrides, with no silicide or aluminide among them. They were listed beforehand, but the model was then changed after runs on closely related cycles, and a few weren't calculated. In rev-vdW-DF2 it grew the metal in 13 of 15 that did (7 if every adsorbate crowds every other, and 4 in RPBE), though two of those were only a Cu precursor's own decomposition. The count stayed at 13 until more of nitrogen's steps were added, which made it 14, but that came after these results had been seen, so the gain is no test. It grew the metal in just 2 of 12 more that had been set aside as poorer tests. It grew a conducting nitride in 2 of 10 that did, and only from 450 °C. Of 28 that gave an oxide, another nitride or nothing, it wrongly grew the conductor in 11 (4 with that crowding), and nothing in 14. With O₂ or O₃ as the only co-reactant, all 12 processes of Co, Cu, Ni and W really gave oxides, but it gave the metal in 7. It was off by a mean 122 K (23% of the absolute temperature; +89 K with its sign) in 11 lowest reported temperatures of growth, most of all on the nitrides, against 79 K for guessing their median. In 11 temperatures of decomposition, many only bounds and none on Cu or Ni, it was off by 264 K (51%; +264 K), or 135 K (26%; +84 K) with graphite, against 66 K. Those figures count as 650 °C the 2 that didn't grow below that, and the 7 that didn't decompose (1 with graphite)."], "members": [{"member": "Ti(C6H6)2", "note": "None up to 923 K in RPBE. Perhaps lower in r²SCAN+rVV10 and optB88-vdW. On a nitride the model has only some of the states through which a real cycle may run, and the metal has to lose its halogens and organic ligands before it joins the film. That can decide the outcome, so a lack of growth may be false. Any metal from the precursor by itself grows at this compound face's rates, though it would soon cover the face, so such growth may be false. The precursor's carbon has no sink in the model's main runs, so any that stays shuts the face, and limits the growth by assumption. A lack of deposition by the precursor alone, or a window's upper end, is therefore no sign that it's stable. In the other limit, if its carbon can also become graphite with no barrier, which may be too easy, the precursor alone first goes on depositing at 475 °C in rev-vdW-DF2. Only bare C atoms and chains become graphite, so any other fragments can jam the face, and delay that by over 100 K.", "rev-vdW-DF2": 348.0, "r²SCAN+rVV10": 323.0, "optB88-vdW": 323.0}, {"member": "Ti(CH3)2Cp2", "note": "None up to 923 K in RPBE. With shared crowding, 598 K. On a nitride the model has only some of the states through which a real cycle may run, and the metal has to lose its halogens and organic ligands before it joins the film. That can decide the outcome, so a lack of growth may be false. The precursor's carbon has no sink in the model's main runs, so any that stays shuts the face, and limits the growth by assumption. A lack of deposition by the precursor alone, or a window's upper end, is therefore no sign that it's stable. In the other limit, if its carbon can also become graphite with no barrier, which may be too easy, the precursor alone still stops up to 650 °C in rev-vdW-DF2. Other residues, or fragments that don't reach bare C, can still shut the face, so that is no sign of stability either.", "rev-vdW-DF2": 573.0, "r²SCAN+rVV10": 548.0, "optB88-vdW": 573.0}, {"member": "Ti(CH3)Cl3", "note": "None up to 923 K in RPBE. With shared crowding, 573 K. On a nitride the model has only some of the states through which a real cycle may run, and the metal has to lose its halogens and organic ligands before it joins the film. That can decide the outcome, so a lack of growth may be false. Any metal from the precursor by itself grows at this compound face's rates, though it would soon cover the face, so such growth may be false. The precursor's carbon has no sink in the model's main runs, so any that stays shuts the face, and limits the growth by assumption. A lack of deposition by the precursor alone, or a window's upper end, is therefore no sign that it's stable. In the other limit, if its carbon can also become graphite with no barrier, which may be too easy, the precursor alone first goes on depositing at 425 °C in rev-vdW-DF2. Only bare C atoms and chains become graphite, so any other fragments can jam the face, and delay that by over 100 K.", "rev-vdW-DF2": 498.0, "r²SCAN+rVV10": 498.0, "optB88-vdW": 523.0}, {"member": "Ti(CH3CH(CH3)O)4", "note": "None up to 923 K in rev-vdW-DF2 and RPBE. With shared crowding, 373 K. On a nitride the model has only some of the states through which a real cycle may run, and the metal has to lose its halogens and organic ligands before it joins the film. That can decide the outcome, so a lack of growth may be false. Any metal from the precursor by itself grows at this compound face's rates, though it would soon cover the face, so such growth may be false. The precursor's carbon has no sink in the model's main runs, so any that stays shuts the face, and limits the growth by assumption. A lack of deposition by the precursor alone, or a window's upper end, is therefore no sign that it's stable. In the other limit, if its carbon can also become graphite with no barrier, which may be too easy, the precursor alone first goes on depositing at 450 °C in rev-vdW-DF2. Only bare C atoms and chains become graphite, so any other fragments can jam the face, and delay that by over 100 K.", "r²SCAN+rVV10": 373.0, "optB88-vdW": 348.0}, {"member": "Ti(N(CH3)2)2Cl2", "note": "None up to 923 K in rev-vdW-DF2, optB88-vdW and RPBE. On a nitride the model has only some of the states through which a real cycle may run, and the metal has to lose its halogens and organic ligands before it joins the film. That can decide the outcome, so a lack of growth may be false. What the precursor deposits by itself may be the film, or a solid that would soon cover the face, though it grows at this face's rates. The precursor's carbon has no sink in the model's main runs, so any that stays shuts the face, and limits the growth by assumption. A lack of deposition by the precursor alone, or a window's upper end, is therefore no sign that it's stable. In the other limit, if its carbon can also become graphite with no barrier, which may be too easy, the precursor alone first goes on depositing at 450 °C in rev-vdW-DF2. Only bare C atoms and chains become graphite, so any other fragments can jam the face, and delay that by over 100 K.", "r²SCAN+rVV10": 598.0}, {"member": "Ti(N(CH3)2)3Cp", "note": "None up to 923 K in rev-vdW-DF2, optB88-vdW and RPBE. On a nitride the model has only some of the states through which a real cycle may run, and the metal has to lose its halogens and organic ligands before it joins the film. That can decide the outcome, so a lack of growth may be false. What the precursor deposits by itself may be the film, or a solid that would soon cover the face, though it grows at this face's rates. The precursor's carbon has no sink in the model's main runs, so any that stays shuts the face, and limits the growth by assumption. A lack of deposition by the precursor alone, or a window's upper end, is therefore no sign that it's stable. In the other limit, if its carbon can also become graphite with no barrier, which may be too easy, the precursor alone first goes on depositing at 425 °C in rev-vdW-DF2. Only bare C atoms and chains become graphite, so any other fragments can jam the face, and delay that by over 100 K.", "r²SCAN+rVV10": 648.0}, {"member": "TiCpCl3", "note": "None up to 923 K in RPBE. Perhaps lower in rev-vdW-DF2, r²SCAN+rVV10 and optB88-vdW. On a nitride the model has only some of the states through which a real cycle may run, and the metal has to lose its halogens and organic ligands before it joins the film. That can decide the outcome, so a lack of growth may be false. The precursor's carbon has no sink in the model's main runs, so any that stays shuts the face, and limits the growth by assumption. A lack of deposition by the precursor alone, or a window's upper end, is therefore no sign that it's stable. In the other limit, if its carbon can also become graphite with no barrier, which may be too easy, the precursor alone still stops up to 650 °C in rev-vdW-DF2. Other residues, or fragments that don't reach bare C, can still shut the face, so that is no sign of stability either.", "rev-vdW-DF2": 323.0, "r²SCAN+rVV10": 323.0, "optB88-vdW": 323.0}]}, {"quantity": "the lowest temperature at which the precursor by itself goes on depositing if its carbon can also become graphite with no barrier, in K", "methods_and_checks": ["Our own mean-field simulations of thermal ALD on one face of the film, every 25 °C from 50 to 650 °C, with rate constants from plane-wave DFT: rev-vdW-DF2's structures and vibrations, and each functional's single points. Doses are 10 Pa of the precursor for 2 s and 100 Pa of each co-reactant for 10 s. optB88-vdW is close kin to rev-vdW-DF2, and RPBE has no dispersion, which can give a molecule a false barrier to landing. The model has only the film's own surface and buries free carbon only where a quantity says so, so it can miss the decomposition that ends a real window. It assumes that by-products never return, so that an uphill cycle can run, that a dose of Si or B limits itself, and that just one layer of a compound film can react in a cycle, and mixes freely. It also assumes that H and a co-reactant's own species don't crowd the precursor's, though in DFT's layers they do. Many windows rest on that, so a note gives rev-vdW-DF2's value with shared crowding where it differs. Each cycle has its own list of steps, whose choice can change a carbon-bearing precursor's growth hundreds of times, and decide whether there is any. A full layer can jam, since a step's products need their whole size in it, which can give a false lack of growth. Growth can be very sensitive to those sizes: making one residue 7% smaller cut one cycle's a hundredfold, and giving fragments that differ only in H their own sizes, in place of one, moved some onsets by over 200 K, in several functionals alike. Growth counts as the film's where it's near its composition, the precursor doesn't go on depositing with its residues, and no one foreign solid stays favoured, with over one atom a nm² of its foreign elements on the face, through all the doses (in unlimited growth, the precursor's) of the last cycle, or of most of the last ones where they swing. One usually is after some dose, so a real film may be impure. Growth doesn't count as self-limited where a longer dose of the precursor, or of a co-reactant with Al or Zn, was found to raise the deposit steeply, to several layers. All four functionals put every checked deposition from a halide, a carbonyl or RuO4 too far uphill, by about half of its enthalpy's mean size, so a lack of growth, or etching, may be false even where they agree. This model missed our pass mark against published processes (70% of each outcome right, and temperatures within 50 K, better than guessing their median and 75% in order). So did an earlier version, whose cases guided its changes. It ran at its own doses, on flat faces, and is fitted to no case, but wasn't built blind to any. Growth counted, self-limited or not, at any temperature that the paper tried, unless one foreign solid stayed favoured. The figures are rev-vdW-DF2's. Its new cases are too few for a pass. Of 6 processes that grew the metal, it grew it in 3, but all of those are just old cases with one more dose. In 6 that grew an oxide or a nitride, it grew no metal, but nothing else either. For 7 precursors, its temperatures of decomposition were a mean 219 K from the published ones (42% of the absolute temperature; +162 K with its sign), or 120 K (23%; +40 K) if their carbon can become graphite, against 85 K for guessing their median. Many of the published ones are only upper bounds, and one is disputed. On the old cases, which are no test of the changes, it grew the metal in 19 of the 24 that did (RPBE in 4, and rev-vdW-DF2 in 2 if every adsorbate crowds every other), and wrongly in 3 of the 11 that didn't. It was off by 78 K (16%; +58 K) in 18 lowest reported temperatures of growth, against 47 K for guessing, and by 267 K (50%; +255 K) in 8 of decomposition, or 126 K (24%; +37 K) with graphite, against 86 K. Temperatures outside 50 to 650 °C count as those ends, and without graphite 9 of the 15 precursors didn't decompose below 650 °C. Most of the processes that grew the metal burn the ligands of Ru, Rh or Ir, and none confirms the model's growth from a chloride, or of a silicide or an aluminide. The model also missed our pass mark on published processes for Co, Cu, Ni, Pt, W and four nitrides, with no silicide or aluminide among them. They were listed beforehand, but the model was then changed after runs on closely related cycles, and a few weren't calculated. In rev-vdW-DF2 it grew the metal in 13 of 15 that did (7 if every adsorbate crowds every other, and 4 in RPBE), though two of those were only a Cu precursor's own decomposition. The count stayed at 13 until more of nitrogen's steps were added, which made it 14, but that came after these results had been seen, so the gain is no test. It grew the metal in just 2 of 12 more that had been set aside as poorer tests. It grew a conducting nitride in 2 of 10 that did, and only from 450 °C. Of 28 that gave an oxide, another nitride or nothing, it wrongly grew the conductor in 11 (4 with that crowding), and nothing in 14. With O₂ or O₃ as the only co-reactant, all 12 processes of Co, Cu, Ni and W really gave oxides, but it gave the metal in 7. It was off by a mean 122 K (23% of the absolute temperature; +89 K with its sign) in 11 lowest reported temperatures of growth, most of all on the nitrides, against 79 K for guessing their median. In 11 temperatures of decomposition, many only bounds and none on Cu or Ni, it was off by 264 K (51%; +264 K), or 135 K (26%; +84 K) with graphite, against 66 K. Those figures count as 650 °C the 2 that didn't grow below that, and the 7 that didn't decompose (1 with graphite)."], "members": [{"member": "Ti(C6H6)2", "note": "No temperature can be given in RPBE. On a nitride the model has only some of the states through which a real cycle may run, and the metal has to lose its halogens and organic ligands before it joins the film. That can decide the outcome, so a lack of growth may be false. Any metal from the precursor by itself grows at this compound face's rates, though it would soon cover the face, so such growth may be false. The precursor's carbon has no sink in the model's main runs, so any that stays shuts the face, and limits the growth by assumption. A lack of deposition by the precursor alone, or a window's upper end, is therefore no sign that it's stable. In the other limit, if its carbon can also become graphite with no barrier, which may be too easy, the precursor alone first goes on depositing at 475 °C in rev-vdW-DF2. Only bare C atoms and chains become graphite, so any other fragments can jam the face, and delay that by over 100 K.", "rev-vdW-DF2": 748.0, "r²SCAN+rVV10": 773.0, "optB88-vdW": 748.0}, {"member": "Ti(CH3)2Cp2", "note": "No temperature can be given in rev-vdW-DF2, r²SCAN+rVV10, optB88-vdW and RPBE. On a nitride the model has only some of the states through which a real cycle may run, and the metal has to lose its halogens and organic ligands before it joins the film. That can decide the outcome, so a lack of growth may be false. The precursor's carbon has no sink in the model's main runs, so any that stays shuts the face, and limits the growth by assumption. A lack of deposition by the precursor alone, or a window's upper end, is therefore no sign that it's stable. In the other limit, if its carbon can also become graphite with no barrier, which may be too easy, the precursor alone still stops up to 650 °C in rev-vdW-DF2. Other residues, or fragments that don't reach bare C, can still shut the face, so that is no sign of stability either."}, {"member": "Ti(CH3)Cl3", "note": "With shared crowding, 673 K. On a nitride the model has only some of the states through which a real cycle may run, and the metal has to lose its halogens and organic ligands before it joins the film. That can decide the outcome, so a lack of growth may be false. Any metal from the precursor by itself grows at this compound face's rates, though it would soon cover the face, so such growth may be false. The precursor's carbon has no sink in the model's main runs, so any that stays shuts the face, and limits the growth by assumption. A lack of deposition by the precursor alone, or a window's upper end, is therefore no sign that it's stable. In the other limit, if its carbon can also become graphite with no barrier, which may be too easy, the precursor alone first goes on depositing at 425 °C in rev-vdW-DF2. Only bare C atoms and chains become graphite, so any other fragments can jam the face, and delay that by over 100 K.", "r²SCAN+rVV10": 798.0, "optB88-vdW": 723.0, "RPBE": 873.0}, {"member": "Ti(CH3CH(CH3)O)4", "note": "No temperature can be given in RPBE. With shared crowding, 748 K. On a nitride the model has only some of the states through which a real cycle may run, and the metal has to lose its halogens and organic ligands before it joins the film. That can decide the outcome, so a lack of growth may be false. Any metal from the precursor by itself grows at this compound face's rates, though it would soon cover the face, so such growth may be false. The precursor's carbon has no sink in the model's main runs, so any that stays shuts the face, and limits the growth by assumption. A lack of deposition by the precursor alone, or a window's upper end, is therefore no sign that it's stable. In the other limit, if its carbon can also become graphite with no barrier, which may be too easy, the precursor alone first goes on depositing at 450 °C in rev-vdW-DF2. Only bare C atoms and chains become graphite, so any other fragments can jam the face, and delay that by over 100 K.", "rev-vdW-DF2": 723.0, "r²SCAN+rVV10": 748.0, "optB88-vdW": 723.0}, {"member": "Ti(N(CH3)2)2Cl2", "note": "No temperature can be given in RPBE. On a nitride the model has only some of the states through which a real cycle may run, and the metal has to lose its halogens and organic ligands before it joins the film. That can decide the outcome, so a lack of growth may be false. What the precursor deposits by itself may be the film, or a solid that would soon cover the face, though it grows at this face's rates. The precursor's carbon has no sink in the model's main runs, so any that stays shuts the face, and limits the growth by assumption. A lack of deposition by the precursor alone, or a window's upper end, is therefore no sign that it's stable. In the other limit, if its carbon can also become graphite with no barrier, which may be too easy, the precursor alone first goes on depositing at 450 °C in rev-vdW-DF2. Only bare C atoms and chains become graphite, so any other fragments can jam the face, and delay that by over 100 K.", "rev-vdW-DF2": 723.0, "r²SCAN+rVV10": 723.0}, {"member": "Ti(N(CH3)2)3Cp", "note": "No temperature can be given in RPBE. With shared crowding, none. On a nitride the model has only some of the states through which a real cycle may run, and the metal has to lose its halogens and organic ligands before it joins the film. That can decide the outcome, so a lack of growth may be false. What the precursor deposits by itself may be the film, or a solid that would soon cover the face, though it grows at this face's rates. The precursor's carbon has no sink in the model's main runs, so any that stays shuts the face, and limits the growth by assumption. A lack of deposition by the precursor alone, or a window's upper end, is therefore no sign that it's stable. In the other limit, if its carbon can also become graphite with no barrier, which may be too easy, the precursor alone first goes on depositing at 425 °C in rev-vdW-DF2. Only bare C atoms and chains become graphite, so any other fragments can jam the face, and delay that by over 100 K.", "r²SCAN+rVV10": 773.0, "optB88-vdW": 648.0}, {"member": "TiCpCl3", "note": "No temperature can be given in rev-vdW-DF2, r²SCAN+rVV10, optB88-vdW and RPBE. On a nitride the model has only some of the states through which a real cycle may run, and the metal has to lose its halogens and organic ligands before it joins the film. That can decide the outcome, so a lack of growth may be false. The precursor's carbon has no sink in the model's main runs, so any that stays shuts the face, and limits the growth by assumption. A lack of deposition by the precursor alone, or a window's upper end, is therefore no sign that it's stable. In the other limit, if its carbon can also become graphite with no barrier, which may be too easy, the precursor alone still stops up to 650 °C in rev-vdW-DF2. Other residues, or fragments that don't reach bare C, can still shut the face, so that is no sign of stability either."}]}, {"quantity": "the width of the film's window of self-limited growth up to 400 °C, in K (25 for each temperature in it)", "methods_and_checks": ["Our own mean-field simulations of thermal ALD on one face of the film, every 25 °C from 50 to 650 °C, with rate constants from plane-wave DFT: rev-vdW-DF2's structures and vibrations, and each functional's single points. Doses are 10 Pa of the precursor for 2 s and 100 Pa of each co-reactant for 10 s. optB88-vdW is close kin to rev-vdW-DF2, and RPBE has no dispersion, which can give a molecule a false barrier to landing. The model has only the film's own surface and buries free carbon only where a quantity says so, so it can miss the decomposition that ends a real window. It assumes that by-products never return, so that an uphill cycle can run, that a dose of Si or B limits itself, and that just one layer of a compound film can react in a cycle, and mixes freely. It also assumes that H and a co-reactant's own species don't crowd the precursor's, though in DFT's layers they do. Many windows rest on that, so a note gives rev-vdW-DF2's value with shared crowding where it differs. Each cycle has its own list of steps, whose choice can change a carbon-bearing precursor's growth hundreds of times, and decide whether there is any. A full layer can jam, since a step's products need their whole size in it, which can give a false lack of growth. Growth can be very sensitive to those sizes: making one residue 7% smaller cut one cycle's a hundredfold, and giving fragments that differ only in H their own sizes, in place of one, moved some onsets by over 200 K, in several functionals alike. Growth counts as the film's where it's near its composition, the precursor doesn't go on depositing with its residues, and no one foreign solid stays favoured, with over one atom a nm² of its foreign elements on the face, through all the doses (in unlimited growth, the precursor's) of the last cycle, or of most of the last ones where they swing. One usually is after some dose, so a real film may be impure. Growth doesn't count as self-limited where a longer dose of the precursor, or of a co-reactant with Al or Zn, was found to raise the deposit steeply, to several layers. All four functionals put every checked deposition from a halide, a carbonyl or RuO4 too far uphill, by about half of its enthalpy's mean size, so a lack of growth, or etching, may be false even where they agree. This model missed our pass mark against published processes (70% of each outcome right, and temperatures within 50 K, better than guessing their median and 75% in order). So did an earlier version, whose cases guided its changes. It ran at its own doses, on flat faces, and is fitted to no case, but wasn't built blind to any. Growth counted, self-limited or not, at any temperature that the paper tried, unless one foreign solid stayed favoured. The figures are rev-vdW-DF2's. Its new cases are too few for a pass. Of 6 processes that grew the metal, it grew it in 3, but all of those are just old cases with one more dose. In 6 that grew an oxide or a nitride, it grew no metal, but nothing else either. For 7 precursors, its temperatures of decomposition were a mean 219 K from the published ones (42% of the absolute temperature; +162 K with its sign), or 120 K (23%; +40 K) if their carbon can become graphite, against 85 K for guessing their median. Many of the published ones are only upper bounds, and one is disputed. On the old cases, which are no test of the changes, it grew the metal in 19 of the 24 that did (RPBE in 4, and rev-vdW-DF2 in 2 if every adsorbate crowds every other), and wrongly in 3 of the 11 that didn't. It was off by 78 K (16%; +58 K) in 18 lowest reported temperatures of growth, against 47 K for guessing, and by 267 K (50%; +255 K) in 8 of decomposition, or 126 K (24%; +37 K) with graphite, against 86 K. Temperatures outside 50 to 650 °C count as those ends, and without graphite 9 of the 15 precursors didn't decompose below 650 °C. Most of the processes that grew the metal burn the ligands of Ru, Rh or Ir, and none confirms the model's growth from a chloride, or of a silicide or an aluminide. The model also missed our pass mark on published processes for Co, Cu, Ni, Pt, W and four nitrides, with no silicide or aluminide among them. They were listed beforehand, but the model was then changed after runs on closely related cycles, and a few weren't calculated. In rev-vdW-DF2 it grew the metal in 13 of 15 that did (7 if every adsorbate crowds every other, and 4 in RPBE), though two of those were only a Cu precursor's own decomposition. The count stayed at 13 until more of nitrogen's steps were added, which made it 14, but that came after these results had been seen, so the gain is no test. It grew the metal in just 2 of 12 more that had been set aside as poorer tests. It grew a conducting nitride in 2 of 10 that did, and only from 450 °C. Of 28 that gave an oxide, another nitride or nothing, it wrongly grew the conductor in 11 (4 with that crowding), and nothing in 14. With O₂ or O₃ as the only co-reactant, all 12 processes of Co, Cu, Ni and W really gave oxides, but it gave the metal in 7. It was off by a mean 122 K (23% of the absolute temperature; +89 K with its sign) in 11 lowest reported temperatures of growth, most of all on the nitrides, against 79 K for guessing their median. In 11 temperatures of decomposition, many only bounds and none on Cu or Ni, it was off by 264 K (51%; +264 K), or 135 K (26%; +84 K) with graphite, against 66 K. Those figures count as 650 °C the 2 that didn't grow below that, and the 7 that didn't decompose (1 with graphite)."], "members": [{"member": "Ti(C6H6)2", "note": "On a nitride the model has only some of the states through which a real cycle may run, and the metal has to lose its halogens and organic ligands before it joins the film. That can decide the outcome, so a lack of growth may be false. Any metal from the precursor by itself grows at this compound face's rates, though it would soon cover the face, so such growth may be false. The precursor's carbon has no sink in the model's main runs, so any that stays shuts the face, and limits the growth by assumption. A lack of deposition by the precursor alone, or a window's upper end, is therefore no sign that it's stable. In the other limit, if its carbon can also become graphite with no barrier, which may be too easy, the precursor alone first goes on depositing at 475 °C in rev-vdW-DF2. Only bare C atoms and chains become graphite, so any other fragments can jam the face, and delay that by over 100 K. ", "rev-vdW-DF2": 100.0, "r²SCAN+rVV10": 125.0, "optB88-vdW": 175.0, "RPBE": 0.0}, {"member": "Ti(CH3)2Cp2", "note": "On a nitride the model has only some of the states through which a real cycle may run, and the metal has to lose its halogens and organic ligands before it joins the film. That can decide the outcome, so a lack of growth may be false. The precursor's carbon has no sink in the model's main runs, so any that stays shuts the face, and limits the growth by assumption. A lack of deposition by the precursor alone, or a window's upper end, is therefore no sign that it's stable. In the other limit, if its carbon can also become graphite with no barrier, which may be too easy, the precursor alone still stops up to 650 °C in rev-vdW-DF2. Other residues, or fragments that don't reach bare C, can still shut the face, so that is no sign of stability either.", "rev-vdW-DF2": 0.0, "RPBE": 0.0}, {"member": "Ti(CH3)Cl3", "note": "At 400 °C rev-vdW-DF2 favours solid C after Ti(CH3)Cl3, by 1.55 eV an atom. The model keeps such atoms on top, for another dose to remove, so a real film may be less pure, or that solid. On a nitride the model has only some of the states through which a real cycle may run, and the metal has to lose its halogens and organic ligands before it joins the film. That can decide the outcome, so a lack of growth may be false. In rev-vdW-DF2 a deposit of another composition grows at 650 °C, which doesn't count as the film. At 650 °C the solids gain 0.57 N for each Ti. Any metal from the precursor by itself grows at this compound face's rates, though it would soon cover the face, so such growth may be false. The precursor's carbon has no sink in the model's main runs, so any that stays shuts the face, and limits the growth by assumption. A lack of deposition by the precursor alone, or a window's upper end, is therefore no sign that it's stable. In the other limit, if its carbon can also become graphite with no barrier, which may be too easy, the precursor alone first goes on depositing at 425 °C in rev-vdW-DF2. Only bare C atoms and chains become graphite, so any other fragments can jam the face, and delay that by over 100 K.", "r²SCAN+rVV10": 0.0, "optB88-vdW": 75.0, "RPBE": 0.0}, {"member": "Ti(CH3CH(CH3)O)4", "note": "On a nitride the model has only some of the states through which a real cycle may run, and the metal has to lose its halogens and organic ligands before it joins the film. That can decide the outcome, so a lack of growth may be false. Any metal from the precursor by itself grows at this compound face's rates, though it would soon cover the face, so such growth may be false. The precursor's carbon has no sink in the model's main runs, so any that stays shuts the face, and limits the growth by assumption. A lack of deposition by the precursor alone, or a window's upper end, is therefore no sign that it's stable. In the other limit, if its carbon can also become graphite with no barrier, which may be too easy, the precursor alone first goes on depositing at 450 °C in rev-vdW-DF2. Only bare C atoms and chains become graphite, so any other fragments can jam the face, and delay that by over 100 K.", "rev-vdW-DF2": 0.0, "r²SCAN+rVV10": 0.0, "optB88-vdW": 0.0, "RPBE": 0.0}, {"member": "Ti(N(CH3)2)2Cl2", "note": "On a nitride the model has only some of the states through which a real cycle may run, and the metal has to lose its halogens and organic ligands before it joins the film. That can decide the outcome, so a lack of growth may be false. What the precursor deposits by itself may be the film, or a solid that would soon cover the face, though it grows at this face's rates. The precursor's carbon has no sink in the model's main runs, so any that stays shuts the face, and limits the growth by assumption. A lack of deposition by the precursor alone, or a window's upper end, is therefore no sign that it's stable. In the other limit, if its carbon can also become graphite with no barrier, which may be too easy, the precursor alone first goes on depositing at 450 °C in rev-vdW-DF2. Only bare C atoms and chains become graphite, so any other fragments can jam the face, and delay that by over 100 K.", "rev-vdW-DF2": 0.0, "r²SCAN+rVV10": 0.0, "optB88-vdW": 0.0, "RPBE": 0.0}, {"member": "Ti(N(CH3)2)3Cp", "note": "At 350 °C rev-vdW-DF2 favours solid C after Ti(N(CH3)2)3Cp, by 0.65 eV an atom. The model keeps such atoms on top, for another dose to remove, so a real film may be less pure, or that solid. On a nitride the model has only some of the states through which a real cycle may run, and the metal has to lose its halogens and organic ligands before it joins the film. That can decide the outcome, so a lack of growth may be false. What the precursor deposits by itself may be the film, or a solid that would soon cover the face, though it grows at this face's rates. The precursor's carbon has no sink in the model's main runs, so any that stays shuts the face, and limits the growth by assumption. A lack of deposition by the precursor alone, or a window's upper end, is therefore no sign that it's stable. In the other limit, if its carbon can also become graphite with no barrier, which may be too easy, the precursor alone first goes on depositing at 425 °C in rev-vdW-DF2. Only bare C atoms and chains become graphite, so any other fragments can jam the face, and delay that by over 100 K.", "rev-vdW-DF2": 75.0, "r²SCAN+rVV10": 25.0, "optB88-vdW": 25.0, "RPBE": 0.0}, {"member": "TiBr4", "note": "On a nitride the model has only some of the states through which a real cycle may run, and the metal has to lose its halogens and organic ligands before it joins the film. That can decide the outcome, so a lack of growth may be false. Whether the film grows up to 400 °C in rev-vdW-DF2 is reversed if a metal atom can join or leave the film with one halogen, as at a kink.", "rev-vdW-DF2": 0.0, "r²SCAN+rVV10": 0.0, "optB88-vdW": 0.0, "RPBE": 0.0}, {"member": "TiCl4", "note": "On a nitride the model has only some of the states through which a real cycle may run, and the metal has to lose its halogens and organic ligands before it joins the film. That can decide the outcome, so a lack of growth may be false. Whether the film grows up to 400 °C in rev-vdW-DF2 is reversed if a metal atom can join or leave the film with one halogen, as at a kink.", "rev-vdW-DF2": 0.0, "r²SCAN+rVV10": 0.0, "optB88-vdW": 0.0, "RPBE": 0.0}, {"member": "TiCpCl3", "note": "On a nitride the model has only some of the states through which a real cycle may run, and the metal has to lose its halogens and organic ligands before it joins the film. That can decide the outcome, so a lack of growth may be false. The precursor's carbon has no sink in the model's main runs, so any that stays shuts the face, and limits the growth by assumption. A lack of deposition by the precursor alone, or a window's upper end, is therefore no sign that it's stable. In the other limit, if its carbon can also become graphite with no barrier, which may be too easy, the precursor alone still stops up to 650 °C in rev-vdW-DF2. Other residues, or fragments that don't reach bare C, can still shut the face, so that is no sign of stability either.", "rev-vdW-DF2": 0.0, "r²SCAN+rVV10": 0.0, "optB88-vdW": 0.0, "RPBE": 0.0}, {"member": "TiF4", "note": "On a nitride the model has only some of the states through which a real cycle may run, and the metal has to lose its halogens and organic ligands before it joins the film. That can decide the outcome, so a lack of growth may be false.", "rev-vdW-DF2": 0.0, "r²SCAN+rVV10": 0.0, "optB88-vdW": 0.0, "RPBE": 0.0}, {"member": "TiI4", "note": "On a nitride the model has only some of the states through which a real cycle may run, and the metal has to lose its halogens and organic ligands before it joins the film. That can decide the outcome, so a lack of growth may be false.", "rev-vdW-DF2": 0.0, "r²SCAN+rVV10": 0.0, "optB88-vdW": 0.0, "RPBE": 0.0}]}]}